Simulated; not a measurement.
{"formula": "Ba2Cu3O4Cl2", "space_group": "I4/mmm", "property": "magnetic ground state among collinear orders", "method": {"name": "r²SCAN+U (U = 3 eV on Cu)", "program": "dft", "known_error": "It can choose the wrong order, or give one to a crystal that really has none, and on three antiferromagnets of divalent Cu in our tests, r²SCAN with a U made the strongest coupling 1.3 to 1.9 times the measured one. Its competing phases and elements may have used one too. Put on one zero, their energies agreed within 0.13 meV per atom in nine of ten, but about one magnetic run in fifty ended in another state."}, "notes": ["The moments are spins alone, and a site's is that within a sphere whose radius is about 0.4 of its atom's shortest bond.", "A label such as Cu1 counts that element's sites, in the structure's order.", "In our tests on ten oxides and oxychlorides of divalent Cu, the gap in r²SCAN with a U missed measured ones by 0.4 eV on average, and was from 1.0 too narrow to 0.4 too wide."], "caution": "Some of these results are doubtful; see the notes after them.", "structure": {"cell": {"a": 5.514, "c": 14.014}, "sites": [["Ba", "4e", 0, 0, 0.3621], ["Cu", "2a", 0, 0, 0], ["Cu", "4c", 0, 0.5, 0], ["O", "8h", 0.2481, 0.2481, 0], ["Cl", "4d", 0, 0.5, 0.25]], "relaxed_in": "r²SCAN+U (U = 3 eV on Cu)", "starting_structure": "a measured one from the Crystallography Open Database"}, "values": {"magnetic_order": "ferrimagnetic", "kind_of_order_is_decided_in_this_method": false, "net_moment_μB_per_formula_unit": 1.0, "magnetisation_T": 0.055, "site_moments_μB": {"Cu1": 0.68, "Cu2": [0.59, -0.59], "O": 0.08}, "list_of_orders": [{"order": "the ground state's order (spins opposed in half of the Cu1–Cu2 pairs at 2.76 Å, all of the Cu2–Cu2 pairs at 3.91 Å and all at 6.98 Å)", "energy_meV_per_magnetic_atom": -120}, {"order": "spins opposed in half of the Cu1–Cu2 pairs at 2.76 Å, all of the Cu2–Cu2 pairs at 3.91 Å and none at 6.98 Å", "energy_meV_per_magnetic_atom": -120}, {"order": "spins opposed in 3/4 of the Cu1–Cu2 pairs at 2.76 Å, half of the Cu2–Cu2 pairs at 3.91 Å and half at 6.98 Å", "energy_meV_per_magnetic_atom": -70}, {"order": "parallel spins", "energy_meV_per_magnetic_atom": 0}]}, "measured": ["The measured magnetic order is antiferromagnetic, at 5 K, by neutron diffraction, on a powder (Babkevich et al., arXiv:1704.04287, 2017).", "The measured ordered moment of its Cu atoms is 0.61 μB, the larger of two copper sites' nearly equal moments, at 5 K, by neutron diffraction, on a powder (Babkevich et al., arXiv:1704.04287, 2017).", "A real order can be non-collinear, or repeat over a longer distance than any of the few arrangements that are calculated.", "An ordered moment that is measured by neutrons includes the orbital part, and in an antiferromagnet is lowered by zero-point fluctuations of the spins, while a calculated one is the spin within a sphere."], "ground_state": {"method": "r²SCAN+U", "program": "dft", "energy_above_hull_meV_per_atom": 0}, "notes_on_the_results": {"notes": ["By their coarse meshes of k-points, the list's energies can be several meV off.", "The magnetic order is undecided, since the lowest states are too close to rank with confidence. One of them has opposed spins and no net moment, and the values are for another. Spins are opposed in half of the Cu1–Cu2 pairs at 2.76 Å and in all of the Cu2–Cu2 pairs at 3.90 Å. The pairs that O bridges at over 140° are Cu–O–Cu at 3.90 Å (179°), all opposed.", "This is the lowest state found from ten collinear starts. The list's distances and energies, per Cu, are from rougher runs with fewer k-points, on the structure relaxed from parallel spins. With the two compared states relaxed and with the full k-points, this state lies 114 meV per Cu below parallel spins. The list leaves out further states, from −62 up. In the list, the state at 0 is a metal.", "The electrons with a U may settle in several states, and this is the lowest that a search found in this cell."]}}